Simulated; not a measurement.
{"formula": "Ba2CeUSe6", "space_group": "P2_1/c", "property": "magnetic ground state among collinear orders", "method": {"name": "r²SCAN+rVV10", "program": "dft", "known_error": "On compounds of Ce, Yb and the actinides in our tests, it told rightly whether a magnet has a net moment or is an antiferromagnet in 29 of 41, and gave moments to 30 of 43 that have no magnetic order. Its competing phases and elements may have used any of our builds. Put on one zero, their energies agreed within 0.13 meV per atom in nine of ten, but about one magnetic run in fifty ended in another state."}, "notes": ["The moments are spins alone, and a site's is that within a sphere whose radius is about 0.4 of its atom's shortest bond.", "A label such as Se1 counts that element's sites, in the structure's order.", "The values with spin–orbit coupling rest on a further run, with no atom moved and the spins started along c. All the others leave it out. A small change in Ce's spin doesn't show that the coupling matters little.", "r²SCAN leaves the 4f electron of trivalent Ce at the Fermi level, which can make an insulator a metal. A partly filled 4f shell has several states in r²SCAN, and a calculation can end in one that is up to 0.1 eV per atom above the lowest.", "A partly filled 5f shell has several states in r²SCAN, and a calculation can end in one that is up to 0.1 eV per atom above the lowest, with another gap and another ranking of the magnetic orders.", "The moments on uranium are the spins alone, without the orbital moment, which opposes the spin and is usually as large or larger. The real moments on uranium, and their order, may be quite different, or they may vanish.", "r²SCAN+rVV10 can give a metal moments that are too large, or that the real one lacks, and can choose the wrong order.", "The moment on Ce is the spin alone, without the orbital moment, which opposes the spin and is usually larger."], "caution": "Some of these results are doubtful; see the notes after them.", "structure": {"cell": {"a": 7.419, "b": 7.926, "c": 13.114, "beta": 124.32}, "sites": [["Ba", "4e", 0.2751, 0.0783, 0.7502], ["Ce", "2a", 0, 0, 0], ["U", "2d", 0.5, 0, 0.5], ["Se", "4e", 0.1585, 0.0238, 0.2582], ["Se", "4e", 0.2483, 0.687, 0.0501], ["Se", "4e", 0.3709, 0.2041, 0.0524]], "relaxed_in": "r²SCAN+rVV10", "starting_structure": "a calculated one from the Alexandria database"}, "values": {"magnetic_order": "ferrimagnetic", "kind_of_order_is_decided_in_this_method": false, "net_moment_μB_per_formula_unit": 0.1, "magnetisation_T": 0.004, "site_moments_μB": {"Ce": -0.99, "U": 1.35, "Se1": -0.04, "Se2": -0.04, "Se3": -0.04}, "spin_polarisation_at_fermi_level_percent": -11, "with_spin_orbit": {"sizes_of_spin_moments_μB": {"Ce": 0.97, "U": 1.21}, "net_spin_moment_μB_per_formula_unit": 0.06}, "without_it_on_the_same_k_points": {"sizes_of_spin_moments_μB": {"Ce": 0.99, "U": 1.34}, "net_spin_moment_μB_per_formula_unit": 0.1}, "list_of_orders": [{"order": "spins opposed in none of the U–U pairs at 7.42 Å and half of the Ce–U pairs at 5.42 Å", "energy_meV_per_magnetic_atom": -3.3}, {"order": "the ground state's order (spins opposed in none of the U–U pairs at 7.42 Å and all of the Ce–U pairs at 5.42 Å)", "energy_meV_per_magnetic_atom": -3.0}, {"order": "spins opposed in all of the U–U pairs at 7.42 Å and half of the Ce–U pairs at 5.42 Å", "energy_meV_per_magnetic_atom": -2.8}, {"order": "parallel spins", "energy_meV_per_magnetic_atom": 0}]}, "ground_state": {"method": "r²SCAN+rVV10", "program": "dft", "energy_above_hull_meV_per_atom": 5}, "notes_on_the_results": {"notes": ["By their coarse meshes of k-points, the list's energies can be several meV off.", "The polarisation is averaged over about 0.1 eV, and is negative since it favours the minority spin.", "The magnetic order is undecided, since the lowest states are too close to rank with confidence. One of them has a net moment of 2.0 μB per formula unit, and the values are for another. Spins are opposed in all of the Ce–U pairs at 5.42 Å and in none of the Ce–Ce pairs at 7.42 Å.", "This is the lowest state found from 15 collinear starts. The list's distances and energies, per Ce or U atom, are from rougher runs with fewer k-points, on the structure relaxed from parallel spins. With the full k-points, and relaxed only where that promised a gain, this state lies 2.9 meV per Ce or U atom below parallel spins. Relaxing this order promised next to no gain, so its structure is the one to which the parallel start relaxed. The order that is lowest in the list ends 1.2 meV per Ce or U atom above this one. The list leaves out further states, from −2.4 up.", "It isn't a half-metal: the minority spin has a gap of 0.63 eV, but the bands that touch have opposite spins. r²SCAN puts the filled 5f levels of uranium too high and the empty ones too low, which can close a gap, and then makes its magnetic order and spin polarisation unreliable."]}}